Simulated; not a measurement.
{"formula": "Ca6Si2Sb", "space_group": "Immm", "property": "Mössbauer parameters", "of": {"nucleus": "121Sb"}, "method": {"name": "r²SCAN", "program": "dft", "known_error": "In our tests its isomer shifts missed 16 measured ones by 0.5 mm/s on average, and its quadrupole couplings missed 83 measured ones of various elements, three of them Sb's, by 10% in the median."}, "notes": ["The parameters are for atoms at rest. Velocities are for the γ ray of 37.13 keV. The coupling is eQVzz, for the ground level's tabulated quadrupole moment Q of −543 mb (Stone, IAEA, INDC(NDS)-0833, 2021). A site's number counts its element's sites in the structure's order.", "The isomer shift is against InSb, from the density at the nucleus by a straight line that is fitted to the measured shifts of 16 sites. In our tests that line put InSb itself at +0.47 mm/s, and not at zero. How well it ranks similar crystals hasn't been tested.", "Spin–orbit coupling is left out, which can move the gradients at and beside Sb. In our tests it moved some heavy elements' by next to nothing, and Bi's in Bi₂Se₃ by over half.", "Where the asymmetry is near 1, the signs and Vzz's axis say little."], "caution": "Some of these results are doubtful; see the notes after them.", "structure": {"cell": {"a": 9.655, "b": 10.211, "c": 10.737}, "sites": [["Ca", "8l", 0, 0.2822, 0.2331], ["Ca", "8m", 0.2032, 0, 0.1787], ["Ca", "8n", 0.2736, 0.3125, 0], ["Si", "4g", 0, 0.1208, 0], ["Si", "4i", 0, 0, 0.3895], ["Sb", "2b", 0, 0.5, 0.5], ["Sb", "2d", 0.5, 0, 0.5]], "relaxed_in": "r²SCAN", "starting_structure": "a calculated one from the Alexandria database"}, "values": {"sites": {"Sb1": {"isomer_shift_mm_per_s": 1.02, "quadrupole_coupling_mm_per_s": 2.5, "Vzz_1e21_V_per_m2": 5.71, "asymmetry": 1.0}, "Sb2": {"isomer_shift_mm_per_s": 1.14, "quadrupole_coupling_mm_per_s": 5.52, "Vzz_1e21_V_per_m2": -12.6, "asymmetry": 0.88, "Vzz_axis": "along b"}}, "mean_isomer_shift_mm_per_s": 1.08}, "ground_state": {"method": "r²SCAN", "program": "dft", "energy_above_hull_meV_per_atom": 89, "magnetic_order": "none"}, "notes_on_the_results": {"notes": ["At Sb1 the asymmetry is so near 1 that the quadrupole coupling and Vzz have no sign.", "By Löwdin's projections, Sb1's valence shell holds 1.64 s and 4.24 p electrons, of which the p orbital along the axis of Vzz holds 1.40 electrons, and the two across it 1.42 each on average; Sb2's valence shell holds 1.60 s and 4.20 p electrons, of which the p orbital along the axis of Vzz holds 1.42 electrons, and the two across it 1.39 each on average. These counts move charge from anions to cations, so they compare only between sites with like neighbours, and to about 0.03 electron. In our tests an imbalance of under 0.2 electron followed the gradient poorly. In a few test crystals an s electron was worth about −19 mm/s of shift, and a p electron +1."]}, "run_times": {"this_property": ["r²SCAN single point with electric field gradients, 2 runs (18 atoms): 12 s (192 k-points) and 24 s (384 k-points) on 16 vCPUs (AMD EPYC).", "r²SCAN single point (18 atoms, 192 k-points): 23 s on 16 vCPUs (AMD EPYC).", "Together these used 16 vCPU-minutes."]}}